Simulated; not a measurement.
{"formula": "Na2MgSnSe4", "space_group": "C2", "property": "effective masses", "method": {"name": "r²SCAN+rVV10 without spin–orbit coupling or phonons, as the bare bands' conductivity masses, averaged over each edge's carriers at 300 K", "program": "The DFT code and BoltzTraP2 26.3.1", "known_error": "In our tests against HSE06 with spin–orbit coupling, r²SCAN's mean masses were 8% off for the electrons of 12 semiconductors and 13% off for the holes of nine, which were mostly too light."}, "notes": ["A carrier's mass is the harmonic mean over directions.", "The distance to the next band is the least at one k-point, among the states within 0.1 eV of the edge.", "Spin–orbit coupling on its heavy atoms can change the masses markedly.", "The remaining notes are on the crystal's structure and ground state.", "The gap in r²SCAN+rVV10 is typically 20 to 30% too narrow, by our tests."], "caution": "The crystal's structure or ground state is in some doubt; see the notes after the results.", "values": {"electron_mass_mₑ": 0.45, "electron_masses_by_direction_mₑ": {"at 12° from the normal to the ab plane": 0.37, "along b": 0.49, "at 12° from a": 0.51}, "electron_density_of_states_mass_mₑ": 0.44, "effective_density_of_conduction_states_at_300_K_per_cm3": 7.3e+18, "conduction_bottom_at": "Γ", "distance_to_the_next_conduction_band_eV": 1.85, "hole_mass_mₑ": 1.0, "hole_masses_by_direction_mₑ": {"along b": 0.61, "at 3° from the normal to the ab plane": 1.1, "at 3° from a": 2.2}, "hole_density_of_states_mass_mₑ": 1.2, "effective_density_of_valence_states_at_300_K_per_cm3": 3.1e+19, "valence_top_at": "Γ", "distance_to_the_next_valence_band_eV": 0.03}, "structure": {"cell": {"a": 8.811, "b": 8.779, "c": 6.945, "beta": 129.49}, "sites": [["Na", "2a", 0, 0, 0], ["Na", "2b", 0, 0.221, 0.5], ["Mg", "2a", 0, 0.4432, 0], ["Sn", "2b", 0, 0.6682, 0.5], ["Se", "4c", 0.2174, 0.501, 0.468], ["Se", "4c", 0.2267, 0.7781, 0.9395]], "relaxed_in": "r²SCAN+rVV10", "starting_structure": "a calculated one, made by putting other elements into a structure from the Materials Project or the Crystallography Open Database and relaxing it with the learned potential PET-OMat"}, "ground_state": {"method": "r²SCAN+rVV10", "program": "dft", "energy_above_hull_meV_per_atom": 35, "magnetic_order": "none"}, "notes_on_the_results": {"notes": ["The remaining notes are on the crystal's structure and ground state.", "The crystal's relaxation moved far from the starting structure.", "The crystal lies 35 meV per atom above another structure of this formula, one from our own calculations in space group P2/c."]}, "run_times": {"this_property": ["r²SCAN+rVV10 single point with band energies, 2 runs (8 atoms, 48 k-points): 11 s (bands at 40 k-points) and 16 s (bands at 72 k-points) on 4 vCPUs (Intel Xeon).", "r²SCAN+rVV10 single point with band energies, 4 runs (8 atoms, 48 k-points): from 8 s (bands at 259 k-points) to 33 s (bands at 320 k-points) on 16 vCPUs, summing to 78 s.", "BoltzTraP2, band interpolation and Boltzmann transport (8 atoms, 4 bands, 622 irreducible k-points): 54 s on 4 vCPUs (Intel Xeon).", "Together these used 26 vCPU-minutes."]}}